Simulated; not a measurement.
{"reaction": "YCl2(NEt2) → YCl2 + NEt2", "what": "Loss of NEt2 from dichloro(diethylamido)yttrium as a radical, in the gas", "ligands": {"NEt2": "diethylamido"}, "about": "Each species is calculated as one uncharged molecule in vacuum, in its lowest form found, whatever its form in a real solid, liquid or vapour. Molecules are chosen to fill series, and some have never been made.", "series": ["Loss of NEt2 from MCl2(NEt2) as a radical, in the gas", "Loss of X from YCl2X as a radical, in the gas", "Loss of NEt2 from Y(NEt2)Z2 as a radical, in the gas"], "method": {"program": "The DFT code, in Gaussian basis sets, with all electrons and scalar relativity (X2C).", "structures": "Shapes, conformers and spins were searched with the learned potential OrbMol-v2. The lowest few of each spin were then relaxed in PBE0-D3(BJ), which also gave the harmonic vibrations. That used x2c-TZVPPall on C and H, and the energies' basis on other atoms.", "energies": "Single points on those structures, each with a search for lower electronic states, in x2c-TZVPPall (quadruple zeta from K on) with added diffuse functions, and with no counterpoise correction. Open shells are unrestricted, and so is a singlet where that lowers it. Each species has the spin that is lowest in ωB97M-V, which is the main method. ωB97M(2) is a double hybrid. Its second-order term can fail badly for a partly filled d shell, above all in the first row.", "CCSD(T)": "On restricted Hartree–Fock orbitals, in x2c-TZVPPall, plus MP2's change on going to x2c-QZVPPall with added diffuse functions. Hf to Hg instead have cc-pwCVTZ-PP and cc-pwCVQZ-PP, with core potentials. The valence is correlated, with any shells just under it, and the rest is frozen. It isn't extrapolated to a complete basis.", "thermal_terms": "An ideal gas at 1 bar, of rigid rotors with PBE0-D3(BJ)'s unscaled harmonic vibrations. The entropy of modes under about 100 cm⁻¹ is damped by Grimme's formula. Only one conformer counts, so entropies and free energies of floppy molecules are rough. All the methods share these terms, and the spin–orbit shift.", "charges_and_bond_orders": "Intrinsic charges and spin populations come from the DFT code's own form of intrinsic atomic orbitals, and bond orders are Wiberg–Mayer indices in similar orbitals.", "spin_orbit_coupling": "Its shift is that of self-consistent two-component PBE0, in a triple-zeta basis with spin–orbit core potentials on heavy atoms. A light degenerate radical has its first-order lowering instead, and a free F, Cl or Br atom has its hydride's shift plus that lowering (an atom's from the DFT code's built-in PBE atom)."}, "check_against_measurements": "This reaction counts as unchecked, as the check had too few cases like it. On 30 measured transition metals' bond enthalpies (nearly all to F, Cl or methyl, and none of them to Zr or Hf), ωB97M-V is off by a mean of 18 kJ/mol (4.8%), and passes the marks that were set beforehand.", "check_of_the_search": "Of 139 random reactions that were searched again, with 2.5 times the effort and other random starts, 0 of 263 species and 2 of 32 saddles came out over 4 kJ/mol lower. The largest fall in a barrier was 41 kJ/mol (13%). The reaction enthalpies moved by a mean of 0.1 kJ/mol (0.04%). That leaves out 1 whose repeat hadn't ended.", "products_less_reactants": {"enthalpy_at_298_K_kJ_per_mol": {"ωB97M-V": 372.5, "PBE0-D3(BJ)": 356.7, "r²SCAN-D4": 349.7, "ωB97M(2)": 368.2, "CCSD(T)": 378.1}, "agreement": "The 5 values agree on its sign. They span 28 kJ/mol, or 8% of ωB97M-V's.", "its_parts_kJ_per_mol": {"ωB97M-V electronic energy": 381.0, "spin–orbit shift": 0.0, "PBE0-D3(BJ) zero-point energy": -8.6, "heating to 298 K": 0.1}, "PBE0-D3(BJ)_entropy_at_298_K_J_per_mol_K": 177, "ωB97M-V_Gibbs_energy_at_1_bar_kJ_per_mol": {"298 K": 320, "500 K": 282, "700 K": 244}, "D3(BJ)_dispersion's_part_of_PBE0's_value_kJ_per_mol": 16.0}, "the_broken_bond_in_PBE0-D3(BJ)": {"ligand": "NEt2", "distances_Å": {"Y–N": 2.111}, "bond_order": 0.92, "relaxed_force_constant_N_per_m": 244, "ligand's_intrinsic_charge_e": -0.31, "ligand's_Bader_charge_e": -0.61, "electronic_energy_to_part_the_unrelaxed_fragments_kJ_per_mol": 373, "their_relaxation_afterwards_kJ_per_mol": {"the rest": -4, "the ligand": -6}}, "ceilings_on_the_rate": {"method": "A rough ceiling, as no path was searched: the equilibrium constant, times the rate at which the two products would rejoin if every collision of hard spheres 5 Å across did so, and at most kT/h. A barrier to rejoining, a change of spin or the need to line up makes the real rate lower, perhaps by powers of ten. It's the forward rate alone, in the high-pressure limit, so a small molecule at a reactor's pressure can be far slower, and a surface far faster. The rates aren't checked against measurements, and an error of 10 kJ/mol changes one 8-fold at 300 °C. The methods share their entropies, whose error can be tenfold too, and isn't in the spread.", "200 °C": {"log10_of_the_rate_per_s": {"ωB97M-V": -22.0, "PBE0-D3(BJ)": -20.2, "r²SCAN-D4": -19.4, "ωB97M(2)": -21.5, "CCSD(T)": -22.6}, "spread_across_methods_in_powers_of_ten": 3.1, "in_ωB97M-V": {"set_by": "the products' parting", "ΔH_kJ_per_mol": 371, "log10_of_the_prefactor_of_exp(−ΔH/RT)_per_s": 19.0}}, "300 °C": {"log10_of_the_rate_per_s": {"ωB97M-V": -14.8, "PBE0-D3(BJ)": -13.3, "r²SCAN-D4": -12.7, "ωB97M(2)": -14.4, "CCSD(T)": -15.3}, "spread_across_methods_in_powers_of_ten": 2.6, "in_ωB97M-V": {"set_by": "the products' parting", "ΔH_kJ_per_mol": 369, "log10_of_the_prefactor_of_exp(−ΔH/RT)_per_s": 18.9}}, "400 °C": {"log10_of_the_rate_per_s": {"ωB97M-V": -9.7, "PBE0-D3(BJ)": -8.5, "r²SCAN-D4": -7.9, "ωB97M(2)": -9.4, "CCSD(T)": -10.1}, "spread_across_methods_in_powers_of_ten": 2.2, "in_ωB97M-V": {"set_by": "the products' parting", "ΔH_kJ_per_mol": 368, "log10_of_the_prefactor_of_exp(−ΔH/RT)_per_s": 18.9}}}, "species": [{"species": "YCl2(NEt2)", "name": "dichloro(diethylamido)yttrium", "formula": "C4H10Cl2NY", "spin": "singlet", "starts_relaxed": {"by the learned potential": 32, "by DFT, until clearly higher": 2}, "in_PBE0-D3(BJ)": {"bonds_to_the_centre": [{"ligand": "Cl", "count": 2, "distances_Å": {"Y–Cl": 2.471}, "bond_order": 0.87, "relaxed_force_constant_N_per_m": 169, "ligand's_intrinsic_charge_e": -0.47}, {"ligand": "NEt2", "count": 1, "distances_Å": {"Y–N": 2.111}, "bond_order": 0.92, "relaxed_force_constant_N_per_m": 244, "ligand's_intrinsic_charge_e": -0.31}], "angles_degrees": {"Cl–Y–Cl": [124], "Cl–Y–N": [116, 117]}, "centre's_charge_e": {"intrinsic": 1.27, "Bader": 2.12}, "dipole_moment_D": 4.34, "highest_filled_level_eV": -6.37, "orbital_gap_eV": 4.58, "zero_point_energy_kJ_per_mol": 365.8, "entropy_at_298_K_J_per_mol_K": 469, "strongest_harmonic_infrared_bands_[cm⁻¹,km/mol]": [[363, 135], [1200, 83], [1228, 117], [2963, 242], [2974, 80]], "atoms_Å": "Y 0.000 0.000 0.000; Cl -1.252 0.380 -2.095; Cl 0.782 1.824 1.483; C -2.584 -1.988 0.944; C -1.290 -2.727 1.227; N -0.158 -1.916 0.872; C 1.119 -2.516 1.161; C 2.248 -1.639 0.632; H -2.647 -1.072 1.541; H -2.664 -1.725 -0.116; H -3.455 -2.593 1.196; H -1.252 -3.000 2.293; H -1.281 -3.677 0.670; H 1.201 -3.510 0.694; H 1.266 -2.669 2.241; H 2.182 -1.519 -0.463; H 2.279 -0.655 1.124; H 3.227 -2.081 0.809"}}, {"species": "YCl2", "name": "yttrium dichloride", "formula": "Cl2Y", "spin": "doublet", "⟨S²⟩_in_ωB97M-V": 0.75, "starts_relaxed": {"by the learned potential": 8, "by DFT, until clearly higher": 3}, "in_PBE0-D3(BJ)": {"bonds_to_the_centre": [{"ligand": "Cl", "count": 2, "distances_Å": {"Y–Cl": 2.416}, "bond_order": 1.0, "relaxed_force_constant_N_per_m": 193, "ligand's_intrinsic_charge_e": -0.42}], "angles_degrees": {"Cl–Y–Cl": [125]}, "centre's_charge_e": {"intrinsic": 0.84, "Bader": 1.48}, "centre's_intrinsic_spin_population": 1.0, "dipole_moment_D": 3.05, "highest_filled_level_eV": -5.04, "orbital_gap_eV": 2.55, "zero_point_energy_kJ_per_mol": 4.7, "entropy_at_298_K_J_per_mol_K": 309, "strongest_harmonic_infrared_bands_[cm⁻¹,km/mol]": [[350, 23], [376, 106]], "atoms_Å": "Y 0.000 0.000 0.000; Cl 2.415 -0.073 0.029; Cl -1.364 0.538 -1.920"}}, {"species": "NEt2", "name": "diethylaminyl radical", "formula": "C4H10N", "smiles": "CC[N]CC", "spin": "doublet", "⟨S²⟩_in_ωB97M-V": 0.754}], "run_times": ["search over shapes, conformers and spins, with the learned potential OrbMol-v2, 3 runs (3 to 18 atoms): 12 to 101 s each on 4 vCPUs (AMD EPYC).", "PBE0-D3(BJ) relaxations and vibrations, in the DFT code (18 atoms): 329 s on 8 vCPUs (AMD EPYC).", "single points in four functionals, with PBE0's charges and bond orders, in the DFT code (18 atoms): 186 s on 8 vCPUs (AMD EPYC).", "PBE0-D3(BJ) relaxations and vibrations, in the DFT code, 2 runs (3 to 15 atoms): 48 to 136 s each on 4 vCPUs (AMD EPYC).", "single points in four functionals, with PBE0's charges and bond orders, in the DFT code, 2 runs (3 to 15 atoms): 52 to 64 s each on 4 vCPUs (AMD EPYC).", "PBE0 single points without and with spin–orbit coupling, in the DFT code (18 atoms): 23 s on 8 vCPUs (AMD EPYC).", "CCSD(T) in a triple-zeta basis, and MP2 in a quadruple-zeta one, in the DFT code (18 atoms): 348 s on 32 vCPUs (AMD EPYC).", "PBE0 single points without and with spin–orbit coupling, in the DFT code, 2 runs (3 to 15 atoms): 21 to 57 s each on 4 vCPUs (AMD EPYC).", "CCSD(T) in a triple-zeta basis, and MP2 in a quadruple-zeta one, in the DFT code (3 atoms): 43 s on 8 vCPUs (AMD EPYC).", "CCSD(T) in a triple-zeta basis, and MP2 in a quadruple-zeta one, in the DFT code (15 atoms): 129 s on 16 vCPUs (AMD EPYC).", "PBE0-D3(BJ) single points of the two unrelaxed fragments, in the DFT code (3 atoms): 17 s on 4 vCPUs (AMD EPYC)."]}